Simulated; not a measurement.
{"formula": "La3InSb", "space_group": "Fmmm", "property": "magnetic ground state among collinear orders", "method": {"name": "r²SCAN+rVV10", "program": "dft", "known_error": "On metals with no moment on V to Ni or in an f shell in our tests, it told rightly whether a magnet has a net moment or is an antiferromagnet in 4 of 7, gave moments to 7 of 18 that have no magnetic order, and made weak magnets' moments several times too large. Its competing phases and elements may have used any of our builds. Put on one zero, their energies agreed within 0.13 meV per atom in nine of ten, but about one magnetic run in fifty ended in another state."}, "notes": ["The moments are spins alone, and a site's is that within a sphere whose radius is about 0.4 of its atom's shortest bond.", "A label such as La2 counts that element's sites, in the structure's order.", "The values with spin–orbit coupling rest on a further run, with no atom moved and the spins started along c. All the others leave it out.", "The polarisation is averaged over about 0.1 eV.", "r²SCAN+rVV10 can give a metal moments that are too large, or that the real one lacks, and can choose the wrong order."], "caution": "Some of these results are doubtful; see the notes after them.", "values": {"magnetic_order": "ferromagnetic", "kind_of_order_is_decided_in_this_method": false, "net_moment_μB_per_formula_unit": 1.09, "magnetisation_T": 0.08, "site_moments_μB": {"La2": 0.16, "La1": 0.16}, "spin_polarisation_at_fermi_level_percent": 35, "with_spin_orbit": {"sizes_of_spin_moments_μB": {"La": 0.16}, "net_spin_moment_μB_per_formula_unit": 1.12}, "without_it_on_the_same_k_points": {"sizes_of_spin_moments_μB": {"La": 0.16}, "net_spin_moment_μB_per_formula_unit": 1.12}, "list_of_orders": [{"order": "parallel spins", "energy_meV_per_magnetic_atom": 0}, {"order": "spins opposed in all of the La2–La2 pairs at 3.25 Å (0.2 μB on only 1/3 of the La)", "energy_meV_per_magnetic_atom": 2.6}, {"order": "parallel spins (0.2 μB on only 1/3 of the La)", "energy_meV_per_magnetic_atom": 14.2}, {"order": "no moments", "energy_meV_per_magnetic_atom": 25}]}, "structure": {"cell": {"a": 7.654, "b": 9.831, "c": 16.99}, "sites": [["La", "8i", 0, 0, 0.1877], ["La", "16m", 0, 0.1855, 0.4044], ["In", "8g", 0.1878, 0, 0], ["Sb", "8f", 0.25, 0.25, 0.25]], "relaxed_in": "r²SCAN+rVV10", "starting_structure": "a calculated one from the Alexandria database"}, "ground_state": {"method": "r²SCAN+rVV10", "program": "dft", "energy_above_hull_meV_per_atom": 91}, "notes_on_the_results": {"notes": ["By their coarse meshes of k-points, the list's energies can be several meV off.", "The crystal's relaxation began in space group C2/m with 10 atoms in the primitive cell, and ended within 0.03 Å of the higher symmetry of space group Fmmm.", "The magnetic order is undecided, since the lowest states are too close to rank with confidence. One of them has opposed spins and no net moment, and the values are for another.", "No state is clearly lower than this one, of those found from 27 collinear starts. The list's distances and energies, per La, are from rougher runs with fewer k-points, on the structure relaxed from parallel spins. With the two compared states relaxed and with the full k-points, the best other state lies 2.3 meV per La higher. One rougher run, whose opposed spins are slight within the atomic spheres, ended 1.5 meV per La above parallel spins, and isn't counted among the other states."]}}